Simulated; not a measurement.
{"title": "Selective deposition: MoO₂Cl₂ [dichlorodioxomolybdenum] on a layer of the inhibitor BuSH [butanethiol] on hydroxylated monoclinic ZrO₂(-111), with 4.5 bridging OH per nm²", "layer": {"each_molecule_binds_by": "BuSH + OH* → C₄H₉S* + H₂O", "molecules_in_the_full_cell": 4, "molecules_per_nm2": 3.0, "note": "The layer is taken as given here, whether or not it would form and last at a process's temperature."}, "notation": "A star marks what is bound to the surface, and an inhibitor's group is written as its formula in square brackets.", "series": [{"series": "Selective deposition: MoO₂Cl₂ [dichlorodioxomolybdenum] on a layer of BuSH [butanethiol] on each surface", "what_changes": "the surface"}, {"series": "Selective deposition: each precursor on a layer of BuSH [butanethiol] on hydroxylated monoclinic ZrO₂(-111), with 4.5 bridging OH per nm²", "what_changes": "the precursor"}, {"series": "Selective deposition: MoO₂Cl₂ [dichlorodioxomolybdenum] on a layer of each inhibitor on hydroxylated monoclinic ZrO₂(-111), with 4.5 bridging OH per nm²", "what_changes": "the inhibitor"}], "method": {"slab": "The slab was cut from the bulk crystal, with 3 trilayers, of which the lowest is held. Water was split on it, at places that were sought with the learned potential PET-MAD and ranked in r²SCAN+rVV10. Its back has the same ending, which is held too. Learned potentials proposed the layer's packing. For this record DFT relaxed all but the 45 held atoms of the slab's 174 (Zr₃₆C₁₆H₄₄S₄O₇₄), in a periodic cell of 11.97 by 12.18 Å at 114° (1.33 nm²) that is 27.5 Å high. Those atoms and that height are the full layer's.", "dft": "Plane-wave PAW DFT, with a cutoff of 540 eV (around which the plane waves fade out), the Γ point alone, Gaussian smearing of 0.01 eV and a dipole correction. Each gas is one molecule in a box, at the same cutoff. Structures were converged on r²SCAN+rVV10's own forces, to 0.05 eV/Å, or at worst 0.1, unless a doubt says otherwise, by our optimiser, in which a learned potential only chooses the next point. Each energy is then a single point with a search for lower electronic states, magnetic ones included. The values in HSE06-D3(BJ), optB88-vdW, rev-vdW-DF2 and ωB97M-V are such single points on r²SCAN+rVV10's structures, and not those methods' own minima or saddles.", "search": "The structures were proposed by the potential PET-MAD (PET-MAD-S 1.6, learned from r²SCAN without spin), with D3(BJ) added. For binding, the whole precursor was dropped on the layer from up to 32 starts, and the lowest were briefly annealed with the layer. A reaction's own start counts as bound too, unless the potential's way in to it has a hump that would hinder it. A lower start behind such a hump is noted, or listed as a reaction if it binds by over 1.8 eV. Each search's energies count from the lowest, in DFT, of a few forms of the layer alone, among them any lower one that it had itself made. These reactions were searched, unless a note says otherwise: the sort that is fastest on the clean face and up to two others, at the roomiest places that the layer leaves, and the likeliest of a few sorts of attack on the inhibitor. For each, the precursor was lowered into the layer from up to 32 starts, held with its bonds half made, and annealed. The lowest structures were climbed to saddles, or scanned along those bonds. Where the top was low, the precursor was also drawn back out by stages, to look for a higher point on its way in. DFT then converged the best path's top and its products, but didn't follow the path between them. A saddle has a negative curvature in DFT along the reacting bonds, and may have soft unstable motions besides. Where none was reached, the top is a structure that springs held, without the springs' energy, which can lie above or below the true saddle. Where the way in has a top too, the values are for the one whose free energy at 500 K is estimated to be higher, and each rate takes whichever is higher by its own method and temperature. A second learned potential also annealed some of the best structures, and its structure is used where DFT found that clearly lower. A lower pose or path, or another reaction altogether, may exist.", "states": "All of these are r²SCAN+rVV10's, unless a key names another method. An atom's number is its place in the cell, and a bonded neighbour is any atom within about 1.3 times the sum of the covalent radii, which at a saddle can be a mere contact. Energies count from the surface before the step, with any arriving gas far away. A slab's gap and edges are those of the whole thin slab at its k-points, surface states and underside included, so they aren't the material's own. The dipole is the whole cell's, and is positive where its positive end is on top. The room above a site is the mean distance to the inhibitors' nearest heavy atom from points 1.5, 3 and 4.5 Å above it, each counted up to 6 Å. Positions are those of the precursor and the atoms that hold it, with the vacuum along +z.", "rates": "Rates are by transition-state theory, from each named method's energies on r²SCAN+rVV10's structures, with a value for each temperature. The spread is the range of the methods' logarithms. rev-vdW-DF2 and optB88-vdW are close kin, so their agreement shows little. Gases are ideal, with their translation, rigid rotation, symmetry number and spin. Vibrations from the clean face are r²SCAN+rVV10's harmonic ones for the same sort of state without the inhibitor, so they leave out any entropy that crowding takes. Estimated vibrations come from a rule of ours, which turns a gas's rigid motions into soft vibrations and is fitted to calculated ones, so their prefactors are only typical ones. On 919 calculated states, most of them outside that fit, it misses the free energy's thermal part by 12% on average (about 13-fold in a rate at 280 °C), and by far more with bulky ligands, so it's shifted to match a like calculated state where there is one. Every site is taken to cover 0.2 nm², to match the calculated one, to ignore its neighbours and to trap each molecule that strikes it while it's empty. Desorption follows from that by detailed balance. “At once” marks a constant over kT/h, about 10¹³ s⁻¹, where this theory fails and no spread is given. A reaction's rate is how fast an unreacted site is converted for good, if that were its only reaction. A product can fall back until its by-product leaves, or until a further step uses it up, which is assumed to take a second. Only the time that a site spends unreacted is counted, so a rate can exceed that step's. A reaction with no barrier, whose product lies below the bound molecule, is taken straight from the gas, with no wait as that molecule, so its rate is an upper limit. The rate includes the wait for a molecule, so it can't exceed the collisions, and methods that all reach that limit may still differ on the barrier. Tunnelling, other conformers and a weakly bound molecule's free gliding are left out, so the spread isn't the whole error. These are single steps on an ideal face, and not rates of growth."}, "known_errors": ["This method's transition states missed our check against measurements: r²SCAN+rVV10 put 18 of 19, mostly of small molecules on silicon and metals, lower against the gas than experiments do, and was off by 0.38 eV on average (76% of their mean size, or 3.7 decades in a rate at 250 °C), and rev-vdW-DF2 by 0.30 eV (59%). A second check judged r²SCAN+rVV10's mean errors by pass marks that we fixed beforehand. Its measurements are mostly of small molecules, and its desorptions mostly of weakly bound ones, near 200 K. The 55 free-energy barriers to desorption from metals were 22% off, mostly too high, which passes, but is no better than guessing one value for all (rev-vdW-DF2 was 30% off, mostly too low, and misses). Without Au and Ag r²SCAN+rVV10's error is 32%, which would miss. The 31 on bare oxides and graphite were 18% off, which passes (rev-vdW-DF2 was 29% off, and misses). The 20 prefactors of desorption were 1.5 decades off, mostly too high, which only just passes, but is no better than guessing one value for all. The 16 free-energy barriers to a first reaction on metals were 26% off, mostly too low, which misses (rev-vdW-DF2 was 26% off, mostly too low, and misses). The 14 free-energy barriers to a layer's decomposition on metals were 51% off, mostly too high, which misses, and is no better than guessing one value for all (rev-vdW-DF2 was 50% off, and misses). The worst was four times too high, in a perfect layer that left its fragments no free site, and 3 more layers gave no value. The 10 chances that a precursor reacts at a collision were 4.2 decades off, too high in 8, which misses, and is no better than guessing one value for all (rev-vdW-DF2 was 4.0 decades off, too high in 8, and misses). About half of those references are our estimates from the dose that saturates a face, whereas the calculation is for its best site. The 12 chances that H₂ or CH₄ reacts at a collision with a metal were 1.6 decades off, too high in 12, which passes (rev-vdW-DF2 was 1.0 decades off, too high in 10, and passes). The 43 full layers' densities were 27% off, which misses. On metals the outcome was right for 42 of 43 molecules that react on heating, and 18 of 27 that leave whole, which misses. Another 5 of its slowest cases hadn't ended. No rate was checked for a precursor of Mo, Ru or Hf, on a native oxide, or for any precursor on a layer.", "The layer is one packing in a small periodic cell, on an ideal slab, and a missing molecule repeats in every cell. A real layer has a range of gaps, and boundaries and dirt, and can spread aside to make room. A co-reactant can also change it, as by hydrolysing a silane's remaining ligands. So these numbers don't say whether a real film grows. No barrier in a layer has been checked against a measurement.", "Forty cases on layers were searched again, from another seed and with twice the effort. In r²SCAN+rVV10, 76 bound states moved by 0.06 eV on average (5% of the binding), and three were lower by 0.2 to 0.9 eV. 126 reactions' tops moved by 0.15 eV (13% of their mean distance from the gas's level): 12 were lower by 0.2 to 1.3 eV, and 14 higher by 0.2 to 1.0. So the fastest rate at 250 °C moved over a hundredfold on 17 of 75 faces. Both searches share their potentials and their rules for sites, and can miss the same path.", "Outside the rates, energies are electronic ones, extrapolated to no smearing, with no zero-point, thermal or entropy terms and no spin–orbit coupling. They hold for this slab and coverage, and the slab's size wasn't varied for this case.", "These are calculated steps on ideal slabs, and no forecast of whether or where a film grows, even where the methods agree. A rule that we built on such steps called 22 of 50 published cases of selective deposition rightly (44%), where always saying “no selectivity” gets 25."], "on_the_full_layer": {"the_layer_alone": {"room_above_the_roomiest_site_Å": 3.0, "gap_eV": {"r²SCAN+rVV10": 3.17, "HSE06-D3(BJ)": 3.98}, "band_edges_from_the_vacuum_eV": {"r²SCAN+rVV10": {"highest_filled": -5.61, "lowest_empty": -2.44}, "HSE06-D3(BJ)": {"highest_filled": -6.06, "lowest_empty": -2.08}}, "dipole_e_Å": -0.24}, "binding": {"value": {"quantity": "adsorption energy of the whole precursor, which is negative where it binds", "eV": {"r²SCAN+rVV10": -2.13, "HSE06-D3(BJ)": -2.33, "optB88-vdW": -2.03, "rev-vdW-DF2": -1.84, "ωB97M-V": -2.18}, "agreement": "The slab's 5 methods with dispersion agree on the sign, and span 0.49 eV, or 23% of r²SCAN+rVV10's value."}, "held_by": "bonding of its O to the face's Zr, bonding of its Mo to an inhibitor's S, bonding of its Cl to the face's Zr, bonding of its Mo to the face's O and hydrogen bonding of its Cl to the face's H", "shortest_distances_Å": {"its Cl to the face's Zr": 2.66, "its Mo to an inhibitor's S": 2.51, "its O to the face's Zr": 2.25}, "height_of_its_Mo_above_the_undisturbed_layer's_highest_heavy_atom_Å": -3.5, "bader_charge_of_the_bound_molecule_e": -0.36}, "reactions": [{"sort": "exchange of its Cl with the face's O–H", "equation": "O–H* + MoO₂Cl₂ → O–MoO₂Cl* + HCl"}, {"sort": "an attack at the S that anchors the inhibitor, with a ligand going to the face's Zr", "equation": "[C₄H₉S]* + MoO₂Cl₂ → Cl* + [C₄H₉S]MoO₂Cl*"}, {"sort": "the reaction of a pose as DFT relaxed it", "equation": "MoO₂Cl₂ → its products* (Mo–Cl parted)", "outcome": "A pose that the learned potential had reached from the gas, with springs keeping the precursor whole, reacted as DFT relaxed it. No barrier before that pose was searched for.", "values": [{"quantity": "reaction energy with all the products on the surface, from the layer and the gas apart", "eV": {"r²SCAN+rVV10": -2.33, "HSE06-D3(BJ)": -2.52, "optB88-vdW": -2.21, "rev-vdW-DF2": -2.0, "ωB97M-V": -2.33}, "agreement": "The slab's 5 methods with dispersion agree on the sign, and span 0.52 eV, or 22% of r²SCAN+rVV10's value."}], "states": [{"state": "the products on the surface", "energy_eV": -2.33, "height_of_its_Mo_above_the_undisturbed_layer's_highest_heavy_atom_Å": -3.7, "bonded_neighbours_Å": {"Mo175": "O177 1.70, O176 1.76, O106 2.12, Cl179 2.28, Cl178 2.73, S151 2.50"}, "bader_charges_e": {"Mo175": 2.49}, "gap_eV": {"r²SCAN+rVV10": 1.88, "HSE06-D3(BJ)": 2.64}, "dipole_e_Å": -0.41}], "positions_Å": {"the products on the surface": "Zr101 4.61 3.27 14.52; Zr104 5.13 7.37 14.81; O106 3.91 5.38 15.27; S151 1.97 6.60 16.86; Mo175 3.67 4.81 17.29; O176 4.90 3.70 16.70; O177 2.34 3.77 17.40; Cl178 4.92 7.23 17.41; Cl179 4.12 5.00 19.53"}}], "not_searched": ["The clean face's reaction O–H* + MoO₂Cl₂ → O–MoOCl₂(OH)* wasn't searched here.", "The clean face's reaction MoO₂Cl₂ → MoO₂Cl* + Cl* wasn't searched here."], "rates": {"celsius": [250, 400, 550], "gas_pressure_Pa": 10, "log10_collisions_with_a_site_per_second": [4.2, 4.2, 4.1], "the_whole_molecule": {"vibrations": "estimated", "entropy_of_adsorption_J_per_mol_K_at_400_C_and_1_bar": -205, "desorption": {"log10_prefactor_per_second_at_400_C": 18.7, "arrhenius_activation_energy_eV_at_400_C": {"r²SCAN+rVV10": 2.06, "rev-vdW-DF2": 1.77, "optB88-vdW": 1.96, "HSE06-D3(BJ)": 2.26, "ωB97M-V": 2.11}, "log10_rate_constant_per_second": {"r²SCAN+rVV10": [-1.2, 3.2, 6.0], "rev-vdW-DF2": [1.6, 5.4, 7.8], "optB88-vdW": [-0.2, 4.0, 6.7], "HSE06-D3(BJ)": [-3.2, 1.7, 4.8], "ωB97M-V": [-1.7, 2.9, 5.7], "spread": [4.8, 3.7, 3.0]}}, "log10_share_of_sites_taken_if_it_did_not_react": {"r²SCAN+rVV10": [0.0, 0.0, -1.9], "rev-vdW-DF2": [0.0, -1.3, -3.7], "optB88-vdW": [0.0, -0.2, -2.5], "HSE06-D3(BJ)": [0.0, 0.0, -0.8], "ωB97M-V": [0.0, 0.0, -1.6], "spread": [0.0, 1.3, 2.9]}}, "reactions": [{"equation": "O–H* + MoO₂Cl₂ → O–MoO₂Cl* + HCl"}, {"equation": "[C₄H₉S]* + MoO₂Cl₂ → Cl* + [C₄H₉S]MoO₂Cl*, where the inhibitor's group is in square brackets", "note": "A constrained structure stands in for its transition state, so its rate is rough. By r²SCAN+rVV10 at 250 °C its product mostly falls back, so its rate rests on the assumed further step, and would be higher if that is quicker.", "vibrations": "estimated", "log10_rate_per_site_per_second_if_it_were_the_only_reaction": {"r²SCAN+rVV10": [1.9, 1.4, -0.7], "rev-vdW-DF2": [1.6, -0.1, -2.7], "optB88-vdW": [1.7, 1.1, -1.5], "HSE06-D3(BJ)": [1.9, 1.4, 0.4], "ωB97M-V": [1.5, 1.2, -0.7], "spread": [0.4, 1.5, 3.1]}}, {"equation": "MoO₂Cl₂ → its products* (Mo–Cl parted)", "note": "No barrier was found on the path to its product. By r²SCAN+rVV10 at 400 °C its product mostly falls back, so its rate rests on the assumed further step, and would be higher if that is quicker.", "vibrations": "estimated", "log10_rate_of_first_reaching_its_product_per_site_per_second": {"r²SCAN+rVV10": [4.2, 4.2, 4.1], "rev-vdW-DF2": [4.2, 4.2, 4.1], "optB88-vdW": [4.2, 4.2, 4.1], "HSE06-D3(BJ)": [4.2, 4.2, 4.1], "ωB97M-V": [4.2, 4.2, 4.1], "spread": [0.0, 0.0, 0.0]}, "log10_rate_per_site_per_second_if_it_were_the_only_reaction": {"r²SCAN+rVV10": [4.2, 2.4, -0.7], "rev-vdW-DF2": [3.9, 0.0, -2.7], "optB88-vdW": [4.2, 1.5, -1.5], "HSE06-D3(BJ)": [4.2, 3.7, 0.5], "ωB97M-V": [4.2, 2.4, -0.7], "spread": [0.3, 3.7, 3.2]}}]}}, "on_the_layer_with_one_molecule_missing": {"doubts": ["Some of these results are doubtful; see the notes after them."], "the_layer_alone": {"room_above_the_roomiest_site_Å": 3.4, "gap_eV": {"r²SCAN+rVV10": 3.26, "HSE06-D3(BJ)": 4.08}, "band_edges_from_the_vacuum_eV": {"r²SCAN+rVV10": {"highest_filled": -5.57, "lowest_empty": -2.31}, "HSE06-D3(BJ)": {"highest_filled": -6.02, "lowest_empty": -1.94}}, "dipole_e_Å": -0.15}, "binding": {"value": {"quantity": "adsorption energy of the whole precursor, which is negative where it binds", "eV": {"r²SCAN+rVV10": -2.38, "HSE06-D3(BJ)": -2.61, "optB88-vdW": -2.16, "rev-vdW-DF2": -1.99, "ωB97M-V": -2.54}, "agreement": "The slab's 5 methods with dispersion agree on the sign, and span 0.62 eV, or 26% of r²SCAN+rVV10's value."}, "held_by": "bonding of its Mo to an inhibitor's S, bonding of its Cl to the face's Zr, bonding of its Mo to the face's O, hydrogen bonding of its O to the face's H and hydrogen bonding of its Cl to the face's H", "shortest_distances_Å": {"its Mo to the face's O": 2.22, "its Cl to the face's Zr": 2.69, "its Mo to an inhibitor's S": 2.46}, "height_of_its_Mo_above_the_undisturbed_layer's_highest_heavy_atom_Å": -2.9, "bader_charge_of_the_bound_molecule_e": -0.38}, "reactions": [{"sort": "exchange of its Cl with the face's O–H", "equation": "O–H* + MoO₂Cl₂ → O–MoO₂Cl* + HCl"}, {"sort": "an attack at the S that anchors the inhibitor, with a ligand going to the face's Zr", "equation": "[C₄H₉S]* + MoO₂Cl₂ → Cl* + [C₄H₉S]MoO₂Cl", "outcome": "Its products lie above any top that was found, so it rises to them.", "doubts": ["Some of these results are doubtful; see the notes after them."], "values": [{"quantity": "reaction energy with its last product in the gas, from the layer and the gas apart", "eV": {"r²SCAN+rVV10": -0.19, "HSE06-D3(BJ)": -0.07, "optB88-vdW": -0.06, "rev-vdW-DF2": -0.17, "ωB97M-V": -0.12}, "agreement": "The slab's 5 methods with dispersion agree on the sign, and span 0.13 eV, or 68% of r²SCAN+rVV10's value."}], "notes": ["HSE06-D3(BJ)'s values are less sure, since the program warned of the reaction's top (dispersion reference change)."], "states": [{"state": "the surface without what leaves", "energy_eV": -0.19, "lengths_Å": {"Cl166–Zr104": 3.16}, "bonded_neighbours_Å": {"Zr104": "O83 2.01, O87 2.15, O113 2.15, O116 2.18, O109 2.18, O106 2.20, Cl166 3.16", "Cl166": "Zr99 2.61, Zr104 3.16"}, "bader_charges_e": {"Zr104": 2.69, "Cl166": -0.74}, "gap_eV": {"r²SCAN+rVV10": 3.53, "HSE06-D3(BJ)": 4.41}, "dipole_e_Å": -0.23}], "positions_Å": {"the surface without what leaves": "O83 6.10 6.55 13.18; O87 3.33 7.35 13.44; Zr99 2.07 5.79 14.28; Zr104 5.05 7.29 14.72; O106 4.13 5.30 14.89; O109 6.52 8.91 14.79; O113 4.05 9.16 15.06; O116 6.74 6.34 15.74; Cl166 2.50 7.00 16.56"}, "notes_on_the_results": {"doubts": ["The surface without what leaves was built afresh from the undisturbed layer, which gave a lower form than the search's own. No path to that form was searched."]}}], "not_searched": ["The clean face's reaction O–H* + MoO₂Cl₂ → O–MoOCl₂(OH)* wasn't searched here.", "The clean face's reaction MoO₂Cl₂ → MoO₂Cl* + Cl* wasn't searched here."], "rates": {"celsius": [250, 400, 550], "gas_pressure_Pa": 10, "log10_collisions_with_a_site_per_second": [4.2, 4.2, 4.1], "the_whole_molecule": {"vibrations": "estimated", "entropy_of_adsorption_J_per_mol_K_at_400_C_and_1_bar": -205, "desorption": {"log10_prefactor_per_second_at_400_C": 18.7, "arrhenius_activation_energy_eV_at_400_C": {"r²SCAN+rVV10": 2.31, "rev-vdW-DF2": 1.92, "optB88-vdW": 2.09, "HSE06-D3(BJ)": 2.54, "ωB97M-V": 2.47}, "log10_rate_constant_per_second": {"r²SCAN+rVV10": [-3.6, 1.4, 4.5], "rev-vdW-DF2": [0.1, 4.3, 6.9], "optB88-vdW": [-1.5, 3.0, 5.9], "HSE06-D3(BJ)": [-5.9, -0.4, 3.1], "ωB97M-V": [-5.2, 0.1, 3.5], "spread": [6.0, 4.7, 3.8]}}, "log10_share_of_sites_taken_if_it_did_not_react": {"r²SCAN+rVV10": [0.0, 0.0, -0.5], "rev-vdW-DF2": [0.0, -0.4, -2.8], "optB88-vdW": [0.0, 0.0, -1.8], "HSE06-D3(BJ)": [0.0, 0.0, 0.0], "ωB97M-V": [0.0, 0.0, -0.1], "spread": [0.0, 0.4, 2.8]}}, "reactions": [{"equation": "O–H* + MoO₂Cl₂ → O–MoO₂Cl* + HCl"}, {"equation": "[C₄H₉S]* + MoO₂Cl₂ → Cl* + [C₄H₉S]MoO₂Cl, where the inhibitor's group is in square brackets", "note": "Its energy rises all the way to its products, with no transition state.", "vibrations": "estimated", "log10_chance_that_a_colliding_molecule_reacts_before_it_leaves": {"r²SCAN+rVV10": [0.0, 0.0, 0.0], "rev-vdW-DF2": [0.0, 0.0, 0.0], "optB88-vdW": [0.0, 0.0, 0.0], "HSE06-D3(BJ)": [0.0, 0.0, 0.0], "ωB97M-V": [0.0, 0.0, 0.0], "spread": [0.0, 0.0, 0.0]}, "log10_rate_per_site_per_second_if_it_were_the_only_reaction": {"r²SCAN+rVV10": [-0.2, 3.9, 4.1], "rev-vdW-DF2": [3.3, 4.2, 4.1], "optB88-vdW": [0.7, 4.1, 4.1], "HSE06-D3(BJ)": [-3.6, 1.7, 4.1], "ωB97M-V": [-2.4, 2.6, 4.1], "spread": [6.9, 2.5, 0.0]}}]}, "notes_on_the_results": {"doubts": ["D3's coefficients for Mo switch near these structures, by a step of about 0.13 eV for each such atom, so HSE06-D3(BJ)'s values are less sure."]}}, "notes_on_the_results": {"doubts": ["Every OH bridges two Zr, whereas half of those on the like face of HfO₂ are terminal, so the two differ in their sites as well as their cation."]}, "run_times": ["annealing of the layer with the learned potential PET-MAD and D3(BJ), 2 runs (162 to 174 atoms): 371 to 385 s each on 16 vCPUs (Intel Xeon).", "search for the precursor's poses on the layer with the learned potential PET-MAD and D3(BJ), 2 runs (167 to 179 atoms): 774 to 1,106 s each on 16 vCPUs (AMD EPYC, Intel Xeon).", "search for the precursor's reaction in the layer with the learned potential PET-MAD and D3(BJ), 4 runs (167 to 179 atoms): 1,950 to 5,282 s each on 16 vCPUs (AMD EPYC, Intel Xeon).", "r²SCAN+rVV10 relaxation of a molecule in the DFT code, with the learned potential PET-MAD choosing the steps, 4 runs (2 to 18 atoms): 15 to 86 s each on 8 vCPUs (AMD EPYC, Intel Xeon).", "r²SCAN+rVV10 single point of a molecule in the DFT code, with a search for lower electronic states, 4 runs (2 to 18 atoms): 16 to 95 s each on 8 vCPUs (AMD EPYC, Intel Xeon).", "r²SCAN+rVV10 relaxation, with the learned potential PET-MAD choosing the steps, 24 runs (149 to 179 atoms): 40 to 352 s each on 16 vCPUs (AMD EPYC, Intel Xeon).", "anneals by molecular dynamics, and relaxations with a learned potential, and not DFT, 6 runs (167 to 179 atoms): 176 to 202 s each on one shared H100.", "r²SCAN+rVV10 single point, with a search for lower electronic states, 17 runs (149 to 179 atoms): 109 to 357 s each on 16 vCPUs (AMD EPYC, Intel Xeon).", "r²SCAN+rVV10 held relaxation, with the learned potential PET-MAD choosing the steps, 7 runs (167 to 179 atoms): 56 to 194 s each on 16 vCPUs (AMD EPYC).", "rev-vdW-DF2 single point, with a search for lower electronic states, 4 runs (149 to 174 atoms): 68 to 148 s each on 16 vCPUs (AMD EPYC, Intel Xeon).", "optB88-vdW single point, with a search for lower electronic states, 4 runs (149 to 174 atoms): 58 to 87 s each on 16 vCPUs (AMD EPYC).", "HSE06-D3(BJ) single point, with a search for lower electronic states, 2 runs (162 to 174 atoms): 23 s each on one H200.", "ωB97M-V single point, with a search for lower electronic states, 2 runs (162 to 174 atoms): 41 s each on one H200.", "rev-vdW-DF2 single point of a molecule in the DFT code, with a search for lower electronic states, 4 runs (2 to 18 atoms): 15 to 52 s each on 8 vCPUs (AMD EPYC).", "optB88-vdW single point of a molecule in the DFT code, with a search for lower electronic states, 4 runs (2 to 18 atoms): 11 to 59 s each on 8 vCPUs (AMD EPYC).", "HSE06-D3(BJ) single point of a molecule in the DFT code, with a search for lower electronic states, 2 runs (2 to 5 atoms): 14 to 23 s each on 8 vCPUs (AMD EPYC).", "ωB97M-V single point of a molecule in the DFT code, with a search for lower electronic states, 2 runs (2 to 5 atoms): 35 to 38 s each on 8 vCPUs (AMD EPYC).", "HSE06-D3(BJ) single point of a molecule in the DFT code, with a search for lower electronic states, 2 runs (18 atoms): 11 s each on one H200.", "ωB97M-V single point of a molecule in the DFT code, with a search for lower electronic states, 2 runs (18 atoms): 19 to 21 s each on one H200.", "rev-vdW-DF2 single points on 7 structures in the DFT code, with a search for lower electronic states (179 atoms): 601 s on 16 vCPUs (Intel Xeon).", "optB88-vdW single points on 7 structures in the DFT code, with a search for lower electronic states (179 atoms): 455 s on 16 vCPUs (AMD EPYC).", "HSE06-D3(BJ) single points on 7 structures in the DFT code, with a search for lower electronic states (179 atoms): 166 s on one H200.", "ωB97M-V single points on 7 structures in the DFT code, with a search for lower electronic states (179 atoms): 359 s on one H200.", "rev-vdW-DF2 single points on 6 structures in the DFT code, with a search for lower electronic states (167 atoms): 498 s on 16 vCPUs (AMD EPYC).", "optB88-vdW single points on 6 structures in the DFT code, with a search for lower electronic states (167 atoms): 942 s on 16 vCPUs (Intel Xeon).", "HSE06-D3(BJ) single points on 6 structures in the DFT code, with a search for lower electronic states (167 atoms): 161 s on one H200.", "ωB97M-V single points on 6 structures in the DFT code, with a search for lower electronic states (167 atoms): 308 s on one H200.", "HSE06-D3(BJ) single point, with a search for lower electronic states, 2 runs (149 to 161 atoms): 333 to 701 s each on 16 vCPUs (AMD EPYC).", "ωB97M-V single point, with a search for lower electronic states, 2 runs (149 to 161 atoms): 1,208 to 1,771 s each on 16 vCPUs (AMD EPYC)."]}